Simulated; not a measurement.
{"formula": "CuSF", "space_group": "P-1", "property": "band gap", "method": {"name": "HSE06, without phonons or spin–orbit coupling", "program": "dft", "known_error": "In our tests on 44 magnetic insulators of 3d metals, HSE06 missed the measured gap, mostly an edge of absorption, by 0.7 eV on average, and was usually too wide."}, "notes": ["Whether the gap is direct is judged in the zone of the magnetic cell, which is twice as large as the crystal's primitive cell and folds its bands.", "The remaining notes are on the crystal's structure and ground state.", "Without a U, r²SCAN can turn an insulating oxide or halide with moments into a metal."], "caution": "Some of these results are doubtful; see the notes after them.", "structure": {"cell": {"a": 3.423, "b": 4.493, "c": 5.57, "alpha": 83.08, "beta": 84.87, "gamma": 89.58}, "sites": [["Cu", "1a", 0, 0, 0], ["Cu", "1h", 0.5, 0.5, 0.5], ["S", "2i", 0.014, 0.1886, 0.3801], ["F", "2i", 0.4008, 0.266, 0.8621]], "relaxed_in": "r²SCAN", "starting_structure": "a calculated one from the Open Quantum Materials Database"}, "values": {"band_gap_eV": 0.73, "gap_type": "indirect", "least_direct_gap_eV": 0.83, "sizes_of_the_largest_moments_within_atomic_spheres_μB": {"Cu": 0.68}}, "ground_state": {"method": "r²SCAN", "program": "dft", "energy_above_hull_meV_per_atom": 50, "band_gap_eV": 0.0, "magnetic_order": "antiferromagnetic"}, "notes_on_the_results": {"notes": ["HSE06's run for the gap ends with other moments than the ground state's: the moment on one Cu goes from 0.14 to 0.48 μB.", "The structure was relaxed as a metal's, since r²SCAN leaves it no gap.", "The remaining notes are on the crystal's structure and ground state.", "The crystal's relaxation began in space group P2/m with 6 atoms in the primitive cell, and didn't keep that symmetry.", "DFT often gives a metal weak moments that the real one lacks, so this one's may not be real.", "Against the structure on which the magnetic orders were first compared, the lowest one's relaxation strains the crystal by up to 4.7% and shifts atoms by up to 0.34 Å."]}, "run_times": {"this_property": ["HSE06 single point with band energies, 2 runs (12 atoms, 96 k-points, spin-polarised): 85 s (bands at 11 k-points) and 2.4 min (bands at 7 k-points) on 16 vCPUs.", "PBEsol+U single point, 2 runs (12 atoms, 24 k-points, spin-polarised): 9 to 10 s each on 4 vCPUs (AMD EPYC).", "PBEsol+U search for the lowest filling of the orbitals (12 atoms, 24 k-points, spin-polarised, light settings): 13 s on 4 vCPUs (AMD EPYC).", "HSE06 single point with band energies (12 atoms, 96 k-points, bands at 11 k-points, spin-polarised): 14 min on 16 vCPUs (AMD EPYC).", "Together these used 4.7 vCPU-hours."]}}